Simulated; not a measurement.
{"formula": "SbOF3", "space_group": "P4_2/mnm", "property": "electric field gradients and quadrupole couplings", "method": {"name": "r²SCAN+rVV10", "program": "dft", "known_error": "In our tests on 74 crystals, 83 quadrupole couplings of various elements lay typically 10% from the measured ones, and within 25% four times in five, though small ones can be far off."}, "notes": ["The gradients are for atoms at rest. Vzz is the tensor's principal value of largest size. A coupling is the size of eQVzz/h, for the isotope's tabulated quadrupole moment Q (Stone, IAEA, INDC(NDS)-0833, 2021). A site's number counts its element's sites in the structure's order.", "Spin–orbit coupling is left out, which can move the gradients at and beside Sb. In our tests it moved some heavy elements' by next to nothing, and Bi's in Bi₂Se₃ by over half.", "The remaining notes are on the crystal's structure and ground state.", "The gap of a halide in r²SCAN+rVV10 is typically 25 to 35% too narrow, by our tests."], "caution": "Some of these results are doubtful; see the notes after them.", "structure": {"cell": {"a": 8.369, "c": 3.716}, "sites": [["Sb", "4f", 0.1426, 0.1426, 0], ["O", "4g", 0.3789, 0.6211, 0], ["F", "4g", 0.1032, 0.8968, 0], ["F", "8i", 0.124, 0.3638, 0]], "relaxed_in": "r²SCAN+rVV10", "starting_structure": "a calculated one from the Materials Project"}, "values": {"sites": {"Sb": {"Vzz_1e21_V_per_m2": -15.7, "asymmetry": 0.52, "Vzz_axis": "along c (towards a neighbouring O)", "isotope": "121Sb", "quadrupole_coupling_size_MHz": 206, "highest_NQR_line_MHz": 59.0}, "O": {"Vzz_1e21_V_per_m2": 18.2, "asymmetry": 0.04, "isotope": "17O", "quadrupole_coupling_size_MHz": 11.2, "highest_NQR_line_MHz": 3.37}, "F1": {"Vzz_1e21_V_per_m2": -12.5, "asymmetry": 0.98}, "F2": {"Vzz_1e21_V_per_m2": 17.3, "asymmetry": 0.11}}}, "ground_state": {"method": "r²SCAN+rVV10", "program": "dft", "energy_above_hull_meV_per_atom": 52, "magnetic_order": "none"}, "notes_on_the_results": {"notes": ["By Löwdin's projections, Sb's p orbital along the axis of Vzz holds 0.55 electrons, and the two across it 0.50 each on average. These counts move charge from anions to cations, so they compare only between sites with like neighbours, and to about 0.03 electron. In our tests an imbalance of under 0.2 electron followed the gradient poorly.", "Where the asymmetry is near 1, Vzz's sign and axis say little.", "The remaining notes are on the crystal's structure and ground state.", "The crystal's relaxation began in space group P-42_1m with 20 atoms in the primitive cell, and ended within 0.03 Å of the higher symmetry of space group P4_2/mnm.", "Another structure of this formula, one built by analogy with a form of IOF₃, in space group P2_12_12_1, whose strongest bonds, judged by their lengths, form a three-dimensional network, lies 46 meV per atom below the crystal."]}, "run_times": {"this_property": ["r²SCAN+rVV10 single point with electric field gradients (20 atoms, 160 k-points): 32 s on 4 vCPUs (Intel Xeon).", "r²SCAN+rVV10 single point (20 atoms, 160 k-points): 51 s on 4 vCPUs (Intel Xeon).", "Together these used 5.5 vCPU-minutes."]}}